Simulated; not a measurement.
{"material": "amorphous SiO₂/largely crystalline HfO₂ with an oxide layer of 75% P and 25% Nb", "family": "dipole layers between amorphous silica and largely crystalline hafnia", "design": {"dopant": "Nb", "codopant": "P", "share": 75}, "added_cations_1e14_per_cm2": {"Nb": 1.81, "P": 5.44}, "method": "Learned potentials made this structure. NEP89 quenched the two films, and PET-MAD relaxed them, and then, with every mass set to 25 u, melted the middle of the stack at 5000 K, held it at 3200 K for 4.5 ps, cooled it to 1400 K in 9 ps and then to 100 K, and relaxed it. r²SCAN at 500 eV (PAW, Γ point, dipole correction) then relaxed it for up to 12 steps, towards 0.12 eV/Å. Atoms tagged 0 stayed where the potentials put them, and those tagged 2 moved as one body. The undoped stacks' and crystalline oxides' values were calculated beforehand in the DFT code, with the same PAW files. A threshold shift is the vacuum step of a blank, which is the same stack with a layer of HfO₂, less this stack's. Each film's order is measured by the strongest Bragg peak of its outermost 12 cations, which is 1 in a perfect crystal. With only that many atoms, even a glass has a sizeable peak by chance. They are mostly atoms that are held during the melt, so either film can be less ordered nearer the layer. A cell counts only if a chain of bonds to oxygen joins the silica to the hafnia. By our own rule, a bond is within 1.25 times the sum of two covalent radii, or 3.1 Å for Ag, Cd, Hg, Tl, Pb, Bi and Po. This test wasn't applied to the blank's cells, or to those of the check against measurements. In trials with P alone, no chain of bonds joined the silica to the hafnia in 3 of 16 cells. The shift of such a cell is that of two separate faces with the oxide between them, and not of a bonded gate stack.", "check_against_measurements": "This method missed its check: for six elements, differences between mean shifts were 0.32 V off, where 0.25 was allowed and predicting no change gives 0.44. That supports a large change's direction, and not its size. The other quantities are unchecked. No measured shift was compared for Nb. No measured shift was compared for P.", "limits": "There is no silicon channel, gate metal or fixed charge, and the layer was put at the interface by hand. The potentials have no explicit long-range electrostatics. PET-MAD's energies favour large dipoles more than r²SCAN's do, so it probably exaggerates differences between layers. The slab's free faces can set its gap. The melt's height is fixed by an assumed volume for each oxide, which the added thickness mostly repeats.", "zero_of_the_shifts": "The blank only adds HfO₂ to HfO₂, which should shift nothing, yet its vacuum step lies 0.26 ± 0.05 V from that of the stack with no layer, for an unknown cause. So the zero of these shifts is unsure by about that much, and those from the blank were mostly more negative than the measured ones.", "threshold_shift_of_all_cells_V": {"mean": -0.595, "standard_error": 0.086, "cells": 114, "mean_from_the_stack_with_no_layer": -0.318}, "r2SCAN": {"vacuum_step_hafnia_less_silica_eV": 0.242, "slab_gap_eV": 2.843, "highest_filled_state_shares": {"Si": 0.0, "O": 0.95, "Hf": 0.05, "Nb": 0.0, "P": 0.0}, "lowest_empty_state_shares": {"Si": 0.02, "O": 0.32, "Hf": 0.02, "Nb": 0.64, "P": 0.01}, "threshold_shift_V": -0.639, "largest_force_left_eV_per_angstrom": 0.073, "dopants": {"Nb": {"effective_coordination_number": 4.86, "oxygen_bond_angstrom": 1.928, "share_of_its_oxygens_on_Si": 0.18, "share_of_its_oxygens_on_Hf": 0.55}, "P": {"effective_coordination_number": 3.97, "oxygen_bond_angstrom": 1.536, "share_of_its_oxygens_on_Si": 0.29, "share_of_its_oxygens_on_Hf": 0.58}}, "strongest_Bragg_peak_of_the_outermost": {"Hf": 0.86, "Si": 0.72}, "fewest_bonds_to_cut_to_part_the_films": 8, "Si_O_Si_bridges": 43, "oxygens_on_one_Si": 11, "O_O_bonds": 0}, "structure_from_the_learned_potentials": {"cell_angstrom": [10.5, 10.5, 31.0], "elements": "Si O O Si Si Si Si O O Si Si O Si O O O O O O Si O O Si O O O O Si O Si O Si O O O O O O Si O O O Si O Si O Si Si O Si O Si Si O O Si O O O O O O O Si O Si O O O O O O O O O O Hf O O O O O O Hf Hf O Hf Hf Hf Hf O Hf O O Hf Hf Hf O O O O O O Hf Hf O O O O O O O Hf O O Hf O O O O O Hf O Hf O O O O O O O Hf O Hf O Hf Hf O O O Hf O Hf Hf O O O O O Nb O O O P O P O P P P O O O O O O P O Nb O O O", "tags": "1110011111001010100011011001101010001010101110000111001010011011011101011112112112111111121112112111212211211121221112212111221212211211211122111111111111111111111111111111", "positions_angstrom": [[4.863, 1.166, 13.491], [6.755, 3.468, 10.742], [5.811, 0.108, 14.317], [3.596, 3.694, 6.556], [5.059, 10.08, 8.376], [6.753, 4.649, 11.862], [2.144, 8.761, 14.907], [7.53, 4.131, 13.232], [10.085, 10.408, 12.176], [1.02, 9.504, 12.077], [6.963, 6.134, 8.144], [6.933, 4.547, 8.434], [9.493, 9.438, 10.889], [4.485, 0.013, 5.166], [9.658, 5.599, 12.028], [4.47, 0.942, 7.68], [2.14, 10.268, 11.234], [0.477, 1.61, 7.823], [4.698, 9.013, 7.229], [1.615, 8.083, 7.015], [3.164, 6.395, 12.154], [10.25, 5.994, 9.311], [4.222, 6.594, 6.509], [9.171, 3.835, 10.044], [8.127, 1.698, 13.356], [10.227, 4.294, 7.166], [6.672, 10.283, 8.543], [4.692, 6.632, 12.534], [2.883, 3.681, 13.125], [5.058, 1.201, 6.163], [9.562, 5.928, 14.453], [3.952, 9.093, 5.765], [9.743, 10.343, 9.579], [4.401, 7.62, 5.229], [2.312, 8.982, 5.806], [0.42, 6.954, 6.943], [1.428, 8.85, 13.477], [8.428, 6.353, 7.441], [3.045, 3.491, 9.46], [5.656, 6.439, 7.252], [0.264, 8.412, 11.103], [4.059, 3.789, 8.104], [3.476, 0.521, 10.725], [3.156, 1.904, 9.948], [7.719, 3.468, 9.395], [4.502, 2.638, 5.712], [7.608, 0.792, 7.644], [0.862, 3.185, 7.64], [8.03, 2.126, 8.515], [6.988, 7.477, 10.858], [3.555, 9.474, 14.849], [10.214, 4.971, 10.579], [9.959, 5.845, 7.682], [2.048, 3.235, 6.54], [8.064, 8.692, 11.094], [10.395, 0.1, 8.077], [6.785, 7.293, 9.278], [1.39, 3.783, 9.067], [3.802, 5.15, 5.908], [4.294, 9.962, 9.786], [4.376, 0.696, 12.058], [8.996, 0.065, 7.215], [1.824, 3.074, 15.648], [2.432, 4.866, 12.063], [0.916, 9.347, 7.816], [2.442, 2.59, 14.237], [3.427, 4.415, 10.7], [5.593, 7.71, 11.692], [6.688, 1.162, 6.328], [1.076, 4.45, 11.237], [2.917, 7.122, 7.424], [7.45, 5.981, 11.278], [6.533, 8.589, 22.013], [4.18, 2.83, 21.537], [6.753, 6.88, 20.097], [6.811, 0.328, 25.834], [5.783, 4.399, 16.884], [10.207, 7.771, 19.278], [8.741, 6.104, 24.194], [1.762, 3.499, 21.086], [1.165, 9.748, 19.292], [10.005, 4.064, 23.453], [1.437, 1.476, 13.581], [10.04, 1.59, 14.044], [1.964, 5.409, 20.005], [7.214, 5.535, 15.961], [10.214, 0.756, 19.61], [7.898, 2.903, 19.89], [0.231, 2.443, 22.482], [5.339, 5.904, 24.703], [8.152, 4.694, 20.512], [5.656, 2.291, 22.841], [9.542, 2.509, 18.405], [3.652, 9.495, 24.662], [8.171, 1.629, 17.142], [10.404, 6.013, 22.892], [7.678, 7.682, 23.488], [1.117, 0.906, 21.374], [5.809, 2.47, 13.199], [1.861, 4.527, 18.312], [6.724, 4.905, 25.678], [1.147, 9.353, 16.07], [0.444, 7.605, 23.958], [5.571, 9.946, 24.643], [5.206, 7.003, 21.441], [9.041, 7.391, 21.946], [7.485, 2.77, 23.744], [3.766, 7.842, 22.45], [6.038, 9.211, 19.392], [0.963, 8.392, 21.396], [2.063, 2.567, 23.579], [3.741, 5.5, 21.026], [2.816, 0.639, 23.406], [6.137, 7.974, 24.814], [6.227, 6.144, 22.884], [8.772, 6.507, 20.082], [6.639, 1.842, 21.037], [6.457, 0.36, 23.026], [4.697, 4.191, 23.68], [9.729, 2.164, 15.923], [3.585, 6.635, 25.206], [3.047, 4.17, 22.648], [7.09, 3.204, 17.988], [6.294, 7.592, 18.206], [8.62, 9.361, 24.105], [9.964, 0.896, 23.549], [1.44, 1.8, 18.776], [8.976, 2.491, 25.783], [0.145, 5.654, 20.846], [1.912, 5.73, 23.171], [4.532, 1.381, 24.23], [0.783, 3.185, 17.347], [9.517, 2.266, 20.917], [8.253, 1.02, 24.664], [5.418, 5.759, 18.161], [10.274, 9.396, 22.806], [8.378, 4.147, 24.879], [6.683, 8.936, 16.567], [9.079, 10.036, 21.09], [4.474, 1.425, 19.139], [2.535, 7.763, 23.961], [1.53, 9.694, 23.71], [7.038, 10.247, 20.833], [2.835, 1.703, 20.408], [4.448, 2.81, 17.084], [9.618, 10.212, 14.881], [4.599, 7.743, 16.538], [4.773, 7.163, 14.115], [5.366, 5.169, 12.466], [5.201, 9.79, 15.915], [3.618, 0.348, 21.67], [2.525, 7.18, 15.289], [2.165, 7.393, 19.469], [7.173, 2.757, 13.858], [6.074, 0.886, 17.097], [10.327, 5.136, 13.377], [9.556, 8.064, 16.148], [1.01, 8.343, 19.86], [10.072, 9.495, 16.142], [4.03, 6.791, 15.449], [8.042, 0.781, 19.107], [9.963, 4.883, 17.009], [3.791, 1.722, 14.53], [9.648, 10.333, 17.358], [7.061, 2.807, 15.378], [8.172, 6.838, 18.045], [4.678, 1.418, 17.645], [1.281, 5.548, 13.396], [8.923, 6.161, 16.31], [4.236, 5.332, 15.723], [3.838, 0.268, 17.03], [10.141, 3.627, 13.57]]}, "structure_after_r2SCAN": {"cell_angstrom": [10.5, 10.5, 31.0], "elements": "Si O O Si Si Si Si O O Si Si O Si O O O O O O Si O O Si O O O O Si O Si O Si O O O O O O Si O O O Si O Si O Si Si O Si O Si Si O O Si O O O O O O O Si O Si O O O O O O O O O O Hf O O O O O O Hf Hf O Hf Hf Hf Hf O Hf O O Hf Hf Hf O O O O O O Hf Hf O O O O O O O Hf O O Hf O O O O O Hf O Hf O O O O O O O Hf O Hf O Hf Hf O O O Hf O Hf Hf O O O O O Nb O O O P O P O P P P O O O O O O P O Nb O O O", "tags": "1110011111001010100011011001101010001010101110000111001010011011011101011112112112111111121112112111212211211121221112212111221212211211211122111111111111111111111111111111", "positions_angstrom": [[5.019, 1.218, 13.438], [6.813, 3.473, 10.737], [5.989, 0.157, 14.231], [3.596, 3.694, 6.556], [5.059, 10.08, 8.376], [6.834, 4.675, 11.835], [2.33, 8.833, 14.878], [7.667, 4.191, 13.176], [10.18, 10.406, 12.168], [1.117, 9.51, 12.08], [6.963, 6.134, 8.144], [6.933, 4.547, 8.434], [9.592, 9.44, 10.894], [4.485, 0.013, 5.166], [9.743, 5.637, 11.979], [4.47, 0.942, 7.68], [2.22, 10.314, 11.261], [0.477, 1.61, 7.823], [4.698, 9.013, 7.229], [1.615, 8.083, 7.015], [3.276, 6.451, 12.115], [10.289, 6.001, 9.295], [4.222, 6.594, 6.509], [9.22, 3.839, 10.013], [8.301, 1.77, 13.288], [10.227, 4.294, 7.166], [6.672, 10.283, 8.543], [4.798, 6.667, 12.523], [3.007, 3.761, 13.088], [5.058, 1.201, 6.163], [9.68, 6.044, 14.38], [3.952, 9.093, 5.765], [9.784, 10.361, 9.586], [4.401, 7.62, 5.229], [2.312, 8.982, 5.806], [0.42, 6.954, 6.943], [1.567, 8.87, 13.467], [8.428, 6.353, 7.441], [3.057, 3.511, 9.458], [5.656, 6.439, 7.252], [0.377, 8.428, 11.082], [4.059, 3.789, 8.104], [3.54, 0.561, 10.731], [3.19, 1.937, 9.957], [7.753, 3.477, 9.386], [4.502, 2.638, 5.712], [7.608, 0.792, 7.644], [0.862, 3.185, 7.64], [8.03, 2.126, 8.515], [7.073, 7.493, 10.831], [3.748, 9.53, 14.774], [10.286, 4.964, 10.551], [9.959, 5.845, 7.682], [2.048, 3.235, 6.54], [8.171, 8.682, 11.068], [10.395, 0.1, 8.077], [6.808, 7.315, 9.257], [1.39, 3.783, 9.067], [3.802, 5.15, 5.908], [4.305, 9.971, 9.784], [4.507, 0.76, 12.008], [8.996, 0.065, 7.215], [2.011, 3.146, 15.604], [2.513, 4.934, 12.039], [0.916, 9.347, 7.816], [2.602, 2.651, 14.192], [3.468, 4.484, 10.647], [5.703, 7.742, 11.686], [6.688, 1.162, 6.328], [1.145, 4.456, 11.232], [2.917, 7.122, 7.424], [7.531, 5.986, 11.21], [6.767, 8.695, 21.939], [4.412, 2.917, 21.463], [7.015, 7.014, 20.024], [7.054, 0.426, 25.757], [5.984, 4.491, 16.878], [10.456, 7.9, 19.203], [8.984, 6.202, 24.116], [2.001, 3.608, 21.009], [1.429, 9.859, 19.229], [10.248, 4.162, 23.375], [1.586, 1.548, 13.536], [10.197, 1.665, 14.016], [2.211, 5.506, 19.943], [7.395, 5.628, 15.928], [10.446, 0.845, 19.555], [8.148, 3.017, 19.837], [0.471, 2.544, 22.421], [5.581, 6.002, 24.626], [8.415, 4.814, 20.419], [5.893, 2.398, 22.772], [9.754, 2.601, 18.343], [3.894, 9.593, 24.584], [8.37, 1.699, 17.113], [10.645, 6.111, 22.823], [7.92, 7.78, 23.41], [1.368, 1.009, 21.315], [5.972, 2.515, 13.152], [2.049, 4.636, 18.247], [6.966, 5.003, 25.6], [1.367, 9.494, 16.03], [0.686, 7.703, 23.88], [5.814, 10.044, 24.566], [5.445, 7.099, 21.364], [9.288, 7.497, 21.875], [7.728, 2.868, 23.667], [4.017, 7.925, 22.384], [6.268, 9.325, 19.297], [1.214, 8.501, 21.322], [2.306, 2.665, 23.501], [3.992, 5.584, 20.959], [3.058, 0.737, 23.329], [6.379, 8.072, 24.736], [6.465, 6.243, 22.797], [9.025, 6.641, 20.013], [6.889, 1.961, 20.978], [6.699, 0.458, 22.949], [4.94, 4.289, 23.603], [9.918, 2.221, 15.882], [3.827, 6.733, 25.128], [3.287, 4.265, 22.58], [7.303, 3.291, 17.94], [6.526, 7.7, 18.147], [8.862, 9.459, 24.028], [10.206, 0.994, 23.472], [1.658, 1.904, 18.718], [9.218, 2.589, 25.706], [0.399, 5.777, 20.765], [2.154, 5.828, 23.094], [4.774, 1.479, 24.153], [0.988, 3.274, 17.306], [9.767, 2.372, 20.845], [8.496, 1.118, 24.587], [5.641, 5.856, 18.143], [10.519, 9.495, 22.742], [8.62, 4.245, 24.801], [6.901, 8.974, 16.431], [9.309, 10.146, 21.029], [4.709, 1.48, 19.064], [2.777, 7.861, 23.884], [1.772, 9.792, 23.632], [7.263, 10.356, 20.776], [3.077, 1.787, 20.339], [4.663, 2.874, 17.02], [9.798, 10.284, 14.85], [4.773, 7.829, 16.504], [4.909, 7.197, 14.094], [5.46, 5.198, 12.455], [5.403, 9.844, 15.84], [3.871, 0.434, 21.595], [2.682, 7.253, 15.294], [2.414, 7.496, 19.396], [7.336, 2.812, 13.81], [6.286, 0.938, 17.021], [10.431, 5.216, 13.331], [9.828, 8.13, 16.101], [1.268, 8.451, 19.788], [10.288, 9.576, 16.106], [4.187, 6.857, 15.448], [8.265, 0.881, 19.057], [10.14, 4.959, 16.937], [3.952, 1.782, 14.473], [9.855, 10.398, 17.326], [7.242, 2.871, 15.322], [8.413, 6.964, 17.979], [4.893, 1.479, 17.569], [1.386, 5.642, 13.323], [9.109, 6.253, 16.265], [4.393, 5.405, 15.743], [4.048, 0.336, 16.952], [10.269, 3.716, 13.571]]}, "notes_on_the_results": {"note": "This is one small cell. Its step scatters from cell to cell by 0.6 to 1.2 V, depending on the layer, so only the mean of many is a prediction. A state's shares are as the DFT code divides it among the atoms, and another division would give other shares. In 30 of the 114 cells in the mean, cutting 3 bonds or fewer would part the two films. The other 84 have a mean shift of −0.62 ± 0.10 V."}, "run_times": ["melt and quench of 2 cells with the learned potential PET-MAD, 64 runs (172 atoms): 2,128 to 6,033 s each on 4 vCPUs (AMD EPYC, Intel Xeon).", "r²SCAN relaxation, 127 runs (172 atoms): 105 to 955 s each on 16 vCPUs (AMD EPYC, Intel Xeon).", "HSE06 single point, 3 runs (172 atoms): 422 to 523 s each on 16 vCPUs (AMD EPYC, Intel Xeon)."]}